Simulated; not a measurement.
{"fragment": "Ti(NH)Cl", "formula": "TiHNCl", "face": "TiN(100)", "about": "Part of a network of reactions for the thermal atomic layer deposition of TiN on itself. The slab was cut from the crystal at rev-vdW-DF2's lattice (a = 4.230 Å), and is 6.4 Å thick, with its lowest 50% of atoms held and N and Ti outermost. In rev-vdW-DF2 it had the lowest surface energy of 6 endings with the film's own formula, of 6 low-index faces that aren't polar, each in its smallest cell. In rev-vdW-DF2's tests of this slab with Cl, CO and an adatom, a finer k-mesh than the energies' moved an energy of adsorption by up to 0.03 eV (1.4%), a wider cell (where the site was the same) by 0.010 eV (0.5%), and more held layers by 0.12 eV (6.2%), where the percentages are of those energies' mean size. Its low work function can bring the program's warning of density in the vacuum, but 7.5 Å more vacuum moved the energies of NH₃, NH₂ and Br by under 0.001 eV (0.1% of their binding). Vibrations are taken on a rigid slab, so by the reduced mass the stretch of a bond to one of its N, other than H's, can be a quarter or more too low.", "method": "Plane-wave PAW DFT. rev-vdW-DF2 made the structures and vibrations, from starts that learned potentials proposed, and r²SCAN+rVV10, optB88-vdW and RPBE are single points on those structures. optB88-vdW is close kin to rev-vdW-DF2, so their agreement shows little, and RPBE has no dispersion, so it binds large fragments too weakly. A star marks what is adsorbed. Each fragment is alone in its cell on a clean face, where a film that grows is crowded and rough. Energies are electronic, with no zero-point energy unless they say so. The slab is Ti48N48, with its lowest 48 atoms held, in a cell of 1.07 nm² by 22.5 Å, with a dipole correction. Its k-mesh is 2×2 shifted for structures and 3×3 for energies, which are extrapolated from a Gaussian smearing of 0.2 eV. Each energy had a search for lower electronic states. rev-vdW-DF2's also tested for a magnet, and the other methods have spin only where it found one. Free molecules and solids were relaxed in rev-vdW-DF2 too, in cells and meshes of their own, and each method has one cutoff for them and the slab. Atoms count as bonded within 1.22 times the sum of their covalent radii plus 0.1 Å, and hollows of different stacking aren't told apart. Wavenumbers are with the slab held still, so by the reduced mass the stretch of a bond to one of its atoms is too low, by up to about half where that atom is much the lighter.", "search": "The learned potential PET-MAD relaxed 112 starts, which were made by docking it at random sites. It then tried 64 changes to the lowest. Another learned potential relaxed 144 more starts. DFT relaxed 2 of the proposed structures.", "known_errors": ["Against 9 binding energies of H, O and small molecules on Ru, Rh and Ir, derived from measurements, the mean absolute error was 0.33 eV (29% of the mean size) in rev-vdW-DF2, 0.49 (43%) in r²SCAN+rVV10, 0.33 (29%) in optB88-vdW and 0.29 (25%) in RPBE. In rev-vdW-DF2, all of them were too strong. RPBE's error is mostly that of NH₃ and two alkanes, which it binds too weakly or not at all. In rev-vdW-DF2, 7 differences between them of over 0.2 eV (0.61 on average) were 25% off, and 100% had the right sign. So rev-vdW-DF2 missed our pass mark (0.2 eV and 25%, with differences under 50% off and 85% right in sign). Trends between faces are barely tested. No measured case had a halogen, a precursor or a large ligand, or was on Mo or a compound.", "In all 26 whole reactions that were checked against tabulated enthalpies (of metal halides, carbonyls and RuO₄), all four methods put the way from the gaseous precursor to the film too far uphill, by a mean 1.6 to 1.9 eV a molecule (47% to 57% of the mean size). Their spread doesn't show this error, and how it's shared among the steps is unknown.", "A random 75 early fragments were searched again, about three times as hard and from another seed. In rev-vdW-DF2 that found a state over 0.1 eV lower (3% of a mean formation energy) in 6 of them, by at most 0.8 eV. The larger ones among them had had about 50 to 65 starts on PET-MAD, where later ones have 112."], "formation_energy_eV": {"reaction": "Ti(solid) + HCl(g) + NH3(g) → Ti(NH)Cl* + 1.5 H2(g)", "rev-vdW-DF2": -2.45, "r²SCAN+rVV10": -2.72, "optB88-vdW": -2.72, "RPBE": -1.56, "range": "1.16 eV, 49% of their mean size (0.27 eV without RPBE)", "signs": "agree"}, "in_rev-vdW-DF2": {"bonded": "Ti to 1 N and 4 Ti; Cl to 1 Ti; N to 1 Ti", "bonds_to_the_slab_Å": {"Ti1–N(s)": [1.9], "Ti1–Ti(s)": [2.82, 2.99, 2.99, 3.01], "Cl2–Ti(s)": [2.69], "N3–Ti(s)": [2.06]}, "own_bonds_Å": {"Ti1–Cl2": 2.35, "Ti1–N3": 1.83, "N3–H4": 1.02}, "bader_charge_e": -0.35, "bader_charges_e": {"Ti1": 1.37, "Cl2": -0.72, "N3": -1.35, "H4": 0.35}, "work_function_eV": {"clean": 3.17, "with_it": 3.75}, "d_band_centre_of_the_bonded_atoms_when_clean_eV": 0.79, "largest_move_of_a_slab_atom_Å": 0.24, "wavenumbers_cm-1": "72 95 111 146 155 273 330 421 436 566 725 3436", "poses_and_their_eV_above_it_on_the_structures_mesh": [["Ti to 1 N and 4 Ti; Cl to 1 Ti; N to 1 Ti", 0.0], ["Ti to 1 N and 4 Ti; Cl to 1 Ti; N to 1 Ti", 0.38]], "structure_Å": "Ti1 0.00 0.00 1.91; Cl2 0.44 -2.19 2.63; N3 -0.36 1.79 2.11; H4 -0.51 2.58 2.74; Ti(s) 0.45 -2.23 -0.06; Ti(s) -0.42 2.09 0.08; Ti(s) 2.18 0.38 -0.10; Ti(s) -2.16 -0.50 -0.10; N(s) 0.01 -0.06 0.01"}, "run_times": ["a search for a fragment's poses with the learned potential PET-MAD (100 atoms): 559 s on 16 vCPUs (Intel Xeon).", "relaxations with a learned potential, and not DFT (100 atoms): 27 s on one shared H100.", "rev-vdW-DF2 relaxation of a slab, 3 runs (96 to 100 atoms): 72 to 663 s each on 16 vCPUs (AMD EPYC, Intel Xeon).", "rev-vdW-DF2 single point on a slab, with a search for lower electronic states, 3 runs (96 to 100 atoms): 50 to 513 s each on 16 vCPUs (AMD EPYC, Intel Xeon).", "r²SCAN+rVV10 single point on a slab, with a search for lower electronic states, 2 runs (96 to 100 atoms): 131 to 165 s each on 16 vCPUs (AMD EPYC).", "optB88-vdW single point on a slab, with a search for lower electronic states, 2 runs (96 to 100 atoms): 61 to 105 s each on 16 vCPUs (Intel Xeon).", "RPBE single point on a slab, with a search for lower electronic states, 2 runs (96 to 100 atoms): 47 to 119 s each on 16 vCPUs (Intel Xeon).", "rev-vdW-DF2 force constants of an adsorbate by finite differences in the DFT code (100 atoms): 971 s on 16 vCPUs (AMD EPYC)."]}